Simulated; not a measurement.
{"material": "amorphous Si₆₅Ca₁₉La₁₆ oxynitride with 38% N", "family": "silicate glasses and oxynitrides", "design": {"base": "Si", "second": "Ca", "second_percent": 19, "third": "La", "third_percent": 16, "fourth": null, "fourth_percent": 0, "nitrogen": 38}, "nominal_atomic_percent": {"Ca": 7.74, "La": 6.52, "N": 22.51, "O": 36.73, "Si": 26.49}, "method": "The learned potential PET-MAD-S 1.6 cooled 6 melts of about 100 atoms (starting temperature 3500 to 4100 K) at 78 to 90 K/ps, with its pressure corrected to DFT's, to 45% of their starting temperature, and then to 300 K in a few ps. r²SCAN+rVV10 then relaxed each glass's atoms and volume at 0 K. Springs kept the hot anions from pairing. So fast a quench leaves more disorder than a real glass has, and the composition may really crystallise or unmix. VASP then calculated the cells in r²SCAN+rVV10 at one k-point, without spin. A cell counts as relaxed if no force is over 0.15 eV/Å. A learned potential proposes how the ions follow a strain or a field, and directions in which it slides are pinned. That can leave one cell's modulus a fifth too high. The moduli are Voigt's averages, an upper bound. Neighbours are counted within 1.32 times the cation's usual distance to its three nearest anions, and their means are over the cations. The mean bond length averages each kind of bond's median. The formation energy is from the elements' crystals and molecules, whose runs had their own cutoff and k-meshes, with no correction. ε∞ and the Born charges are plain r²SCAN's. The spectrum is VASP's r²SCAN+U, with a U of 3 eV on La's 4f shell, in Dudarev's form. It is of independent electrons on a 2×2×2 mesh, with the empty bands raised by HSE06's shift from r²SCAN+U's levels. Tauc's line is fitted where α is 30,000 to 200,000 per cm, and no gap is given where it ends well below the cells' lowest transitions. The index is at 633 nm, from ε∞ in a finite field, with that spectrum's dispersion.", "check_against_measurements": {"summary": "Against measurements on dense films and bulk glasses of oxides and oxynitrides, this method's mean error, and its root-mean-square error in a change, were: density 1% low and 5% (45 cases); Young's modulus 18% low and 21% (29 cases); index 1% high and 3% (34 cases); dielectric constant κ 3% low and 37% (76 cases); Tauc gap 13% low and 23% (31 cases, and 1 with no value). Over amorphous materials of all sorts, they were 1% high and 2% for 50 bond lengths, and 1% high and 13% for 53 coordination numbers. No formation energy or thermal conductivity was compared. Those cases had no U on La, so the Tauc gap and the index with it haven't been compared with measurements.", "properties": {"density": {"bar": "met", "least_change_taken_as_resolved": "12%"}, "Young's modulus": {"bar": "missed, with an error in a change of 21% (23% among films), against a bar of 11% and 64% for predicting no change", "least_change_taken_as_resolved": "26%"}, "refractive index": {"bar": "missed, with an error in a change of 4.1% among films, against a bar of 3.5% and 19% for predicting no change", "least_change_taken_as_resolved": "7%"}, "dielectric constant κ": {"bar": "missed, with an error in a change of 37% (45% among films), against a bar of 15% and 90% for predicting no change", "least_change_taken_as_resolved": "45%"}, "Tauc gap": {"bar": "missed, with an error in a change of 23%, against a bar of 9% and 39% for predicting no change", "least_change_taken_as_resolved": "26%"}, "mean bond length": {"bar": "missed, with an error in a change of 2.7% among films, against a bar of 2% and 22% for predicting no change", "least_change_taken_as_resolved": "4%"}, "mean coordination number": {"bar": "missed, with an error in a change of 13% (15% among films), against a bar of 10% and 69% for predicting no change", "least_change_taken_as_resolved": "17%"}}}, "density_g_per_cm3": {"mean": 3.521, "standard_error": 0.029, "cells": 6}, "youngs_modulus_gpa": {"mean": 101.548, "standard_error": 7.499, "cells": 6}, "refractive_index": {"mean": 1.837, "standard_error": 0.007, "cells": 4}, "static_dielectric_constant": {"mean": 11.485, "standard_error": 0.184, "cells": 4}, "tauc_gap_ev": {"mean": 4.847, "standard_error": 0.132, "cells": 4}, "mean_coordination": {"mean": 4.873, "standard_error": 0.053, "cells": 6}, "mean_bond_length_angstrom": {"mean": 2.068, "standard_error": 0.012, "cells": 6}, "formation_energy_ev_per_atom": {"mean": -2.455, "standard_error": 0.01, "cells": 6}, "reuss_lower_bound_on_youngs_modulus_gpa": 82.538, "neighbours": {"Ca": {"N": {"number": 2.191, "median_distance_angstrom": 2.522}, "O": {"number": 3.766, "median_distance_angstrom": 2.417}}, "La": {"N": {"number": 2.385, "median_distance_angstrom": 2.679}, "O": {"number": 4.692, "median_distance_angstrom": 2.519}}, "N": {"Ca": {"number": 0.763, "median_distance_angstrom": 2.522}, "La": {"number": 0.689, "median_distance_angstrom": 2.679}, "Si": {"number": 2.274, "median_distance_angstrom": 1.712}}, "O": {"Ca": {"number": 0.801, "median_distance_angstrom": 2.417}, "La": {"number": 0.828, "median_distance_angstrom": 2.519}, "Si": {"number": 1.498, "median_distance_angstrom": 1.651}}, "Si": {"N": {"number": 1.931, "median_distance_angstrom": 1.712}, "O": {"number": 2.082, "median_distance_angstrom": 1.651}}}, "spectrum": {"note": "Near and below the gap it includes the defect states that so fast a quench leaves.", "photon_energy_ev": [3.8, 4.3, 4.8, 5.3, 5.8, 6.3, 6.8, 7.3, 7.8], "epsilon_2": [0.0, 0.004, 0.031, 0.151, 0.427, 0.83, 1.481, 1.971, 2.535]}, "notes_on_the_results": {"remarks": ["HSE06's highest filled and lowest empty levels at Γ, which may be a defect's, lie 4.14, 4.01, 4.31, 4.63 eV apart in the cells. It puts the six levels on each side of the gap 0.97 eV further apart, on average, than r²SCAN+U does.", "Tauc's line is fitted to the cells' mean r²SCAN+U spectrum of independent electrons, raised by that much, where α is 30,000 to 200,000 cm⁻¹. α first reaches 10,000 cm⁻¹ at 5.10 eV and 100,000 cm⁻¹ at 6.15 eV.", "The cells' own indices are 1.836, 1.818, 1.841, 1.854, and those cells' mean density is 3.503 g/cm³."]}, "run_times": ["melt and quench on the learned potential PET-MAD-S 1.6 (with VASP's single points, to correct its pressure), 6 runs (98 to 103 atoms): 8,513 to 9,516 s each on 4 vCPUs (AMD EPYC).", "r²SCAN+rVV10 relaxation in VASP, 6 runs (98 to 103 atoms): 309 to 1,282 s each on 16 vCPUs (AMD EPYC, Intel Xeon).", "r²SCAN response to a field in VASP, 4 runs (98 to 103 atoms): 1,578 to 2,744 s each on 16 vCPUs (AMD EPYC, Intel Xeon).", "r²SCAN response to a field in VASP (again, by damped steps, as the Born charges had missed their sum rule), 2 runs (98 atoms): 2,546 to 3,207 s each on 16 vCPUs (AMD EPYC).", "r²SCAN+rVV10 force constants in VASP, 4 runs (98 to 103 atoms): 506 to 851 s each on 16 vCPUs (AMD EPYC, Intel Xeon).", "r²SCAN+rVV10 elastic constants in VASP, 6 runs (98 to 103 atoms): 897 to 1,865 s each on 16 vCPUs (AMD EPYC).", "HSE06 levels in VASP, 4 runs (98 to 103 atoms): 163 to 358 s each on 16 vCPUs (AMD EPYC, Intel Xeon).", "r²SCAN+U levels in VASP, 4 runs (98 to 103 atoms): 141 to 259 s each on 4 vCPUs (AMD EPYC, Intel Xeon).", "r²SCAN+U optical spectrum in VASP, 4 runs (98 to 103 atoms): 633 to 1,001 s each on 16 vCPUs (AMD EPYC, Intel Xeon)."]}